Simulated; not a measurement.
{"material": "amorphous Si₆₀Al₄₀ oxide", "nominal_atomic_percent": {"Al": 14.29, "O": 64.29, "Si": 21.43}, "how_its_cells_were_made": "The learned potential PET-MAD-S 1.6 cooled 6 melts of about 98 atoms (starting temperature 3700 to 4400 K) at 82 to 97 K/ps, with its pressure corrected to DFT's, to 45% of their starting temperature, and then to 300 K in a few ps. VASP, in r²SCAN+rVV10 without spin, then relaxed each glass's atoms and volume at 0 K. Springs kept the hot anions from pairing. So fast a quench leaves more disorder than a real glass has, and the composition may really crystallise or unmix.", "cell": "Number 5 of 6. One cell's values scatter about the glass's.", "atoms_in_the_cell": {"Al": 14, "O": 63, "Si": 21}, "structure": {"method": "A learned potential's quench, last relaxed in r²SCAN+rVV10 by our DFT code.", "cubic_cell_side_angstrom": 11.072, "positions_angstrom": {"Al": [[6.55, 0.79, 5.76], [10.28, 7.04, 9.9], [5.03, 3.53, 5.16], [4.21, 10.35, 0.96], [0.39, 2.98, 10.86], [3.33, 1.6, 6.98], [6.66, 4.2, 2.16], [7.75, 6.34, 9.2], [10.79, 0.88, 4.24], [6.05, 4.44, 10.49], [10.18, 5.5, 5.78], [5.08, 1.54, 3.01], [6.53, 1.47, 0.44], [1.94, 3.92, 6.66]], "O": [[6.36, 2.35, 2.01], [8.93, 7.65, 8.85], [10.12, 2.1, 7.52], [4.03, 6.65, 2.96], [7.81, 0.37, 0.26], [4.89, 8.91, 0.28], [1.8, 9.29, 6.19], [3.37, 2.8, 11.03], [10.79, 10.79, 5.47], [1.62, 2.21, 7.09], [9.73, 3.13, 10.78], [5.51, 6.72, 5.12], [3.52, 3.26, 6.04], [5.9, 2.63, 10.3], [5.25, 10.88, 2.47], [0.58, 4.75, 6.19], [0.97, 4.6, 10.5], [7.42, 4.57, 8.82], [6.99, 6.32, 7.28], [4.82, 4.68, 9.34], [3.56, 0.15, 6.06], [7.92, 1.78, 6.03], [4.87, 0.65, 11.06], [5.53, 8.58, 7.02], [0.77, 11.07, 7.87], [5.49, 1.87, 4.71], [4.3, 6.35, 7.37], [0.72, 8.9, 2.46], [6.19, 0.11, 7.32], [8.0, 9.22, 7.05], [5.31, 4.94, 1.15], [2.32, 10.54, 3.9], [6.15, 4.03, 6.36], [6.54, 10.48, 4.75], [2.85, 4.46, 2.01], [3.52, 2.0, 2.5], [5.95, 8.43, 3.14], [7.53, 8.77, 0.41], [1.15, 2.58, 1.29], [10.18, 2.37, 4.85], [0.8, 1.92, 9.58], [7.84, 10.23, 2.56], [5.12, 4.29, 3.52], [2.54, 10.47, 1.32], [3.95, 1.69, 8.61], [9.83, 9.75, 1.0], [7.67, 5.36, 2.95], [6.44, 9.41, 9.26], [0.31, 0.42, 2.73], [9.83, 4.94, 1.59], [9.39, 6.91, 6.38], [2.41, 4.75, 8.19], [11.05, 7.65, 0.2], [10.6, 8.95, 7.41], [2.85, 6.47, 9.73], [0.34, 6.46, 8.74], [6.36, 6.89, 10.11], [9.5, 7.43, 2.36], [7.5, 4.22, 0.49], [9.08, 5.79, 10.33], [10.04, 5.53, 4.11], [8.82, 4.21, 6.49], [3.9, 8.73, 4.75]], "Si": [[8.27, 10.09, 1.0], [6.22, 8.48, 10.57], [7.33, 4.64, 7.19], [6.55, 9.68, 7.67], [0.45, 10.03, 6.68], [0.47, 1.56, 8.1], [9.11, 4.47, 0.25], [9.29, 2.53, 6.19], [3.77, 5.63, 8.69], [9.21, 8.19, 7.3], [6.43, 9.96, 3.27], [9.23, 5.86, 2.8], [1.46, 10.36, 2.52], [4.81, 7.65, 3.98], [1.48, 5.6, 9.41], [5.59, 7.03, 6.69], [2.68, 2.9, 1.46], [4.37, 1.95, 10.11], [10.55, 8.38, 1.54], [2.95, 9.96, 5.25], [4.23, 5.15, 2.39]]}}, "density": {"method": "The volume that VASP's r²SCAN+rVV10 gave after the learned potential's quench.", "known_error": "It was 4% from the measured density (root mean square) in 45 oxide glasses and dense films.", "g_per_cm3": 2.42}, "thermal_conductivity": {"method": "Calculated by the harmonic theory of Allen and Feldman, in r²SCAN+rVV10 without spin, by our plane-wave PAW DFT code. That relaxed the cell's atoms again at its volume, to 0.003 eV/Å, and found its force constants by perturbation theory, at 500 eV and Γ. They were interpolated to 4×4×4 wavevectors, with the long-ranged forces of the Born charges. A mode's diffusivity sums its couplings to the others by the heat flux, and we gave that sum's delta function a Gaussian's standard deviation of 1.5 meV, which is four spacings of the lower half of the modes. The modes have Bose–Einstein statistics, and the structure is frozen at every temperature. Anharmonicity, the long free paths of sound waves, any electrons' heat and a film's interfaces are left out.", "known_error": "It usually reads low, and it failed its check on films. For about 55 bulk oxide glasses at room temperature, it gave a median 0.8 of the measured value, and 0.65 to 1.1 for eight in ten. About a quarter of those were measured as diffusivities, which we multiplied by our own heat capacities. For 19 oxide and nitride films the median was 0.8 too, but that range was 0.5 to 1.6, and it predicted the changes between one laboratory's films no better than assuming none. In–Zn and In–Ga–Zn oxides read 0.45 to 0.75, and no oxide of Hf or Zr could be checked. Other temperatures are nearly unchecked, and the cold values can be much lower still, as Si₃N₄'s was at 100 K.", "cautions": ["Some of these results are doubtful; see the notes after them."], "at_300_k_w_per_m_k": 0.934, "along_x_y_and_z_at_300_k_w_per_m_k": [0.963, 0.926, 0.914], "by_temperature_w_per_m_k": {"100 K": 0.437, "150 K": 0.626, "200 K": 0.762, "250 K": 0.86, "300 K": 0.934, "400 K": 1.04, "500 K": 1.1, "600 K": 1.14}, "notes_on_the_results": {"cautions": ["In this cell, some interpolated modes away from Γ are imaginary, and are left out."]}}, "dielectric_response": {"method": "Perturbation theory in r²SCAN+rVV10 by our DFT code, on a shifted 2×2×2 mesh, with the ions' part from the harmonic modes at Γ. One soft mode can dominate that part in a cell.", "known_error": "These weren't themselves checked against measurements. In 356 oxide cells both constants were a median 2% above those of a method in VASP, whose static constant erred by about 25% against measured oxides. That one was 1.6 to 1.8 times too high for five of nine films with much La or Zr, and only 0.4 to 0.6 of the four highest measured constants, those of Nb₂O₅, SrTa₂O₆, LaLuO₃ and a bismuth borate.", "electronic_dielectric_constant": 2.3, "static_dielectric_constant": 5.14, "mean_born_charges_e": {"Al": 2.67, "O": -1.64, "Si": 3.14}}, "run_times": ["r²SCAN+rVV10 relaxation, perturbation theory with a field and Allen–Feldman sums in our DFT code (98 atoms): 364 s on 16 vCPUs (AMD EPYC)."]}